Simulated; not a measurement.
{"material": "amorphous Si₅₉B₄₁ oxynitride with 21% N", "family": "silicate glasses and oxynitrides", "design": {"base": "Si", "second": "B", "second_percent": 41, "third": null, "third_percent": 0, "fourth": null, "fourth_percent": 0, "nitrogen": 21}, "nominal_atomic_percent": {"B": 15.62, "N": 13.0, "O": 48.9, "Si": 22.48}, "method": "One cell of this glass, which learned potentials quenched from the melt and DFT then relaxed. One cell's values scatter about the glass's. Springs kept the hot anions from pairing. So fast a quench leaves more disorder than a real glass has, and the composition may really crystallise or unmix. VASP then calculated the cells in r²SCAN+rVV10 at one k-point, without spin. A cell counts as relaxed if no force is over 0.15 eV/Å. A learned potential proposes how the ions follow a strain or a field, and directions in which it slides are pinned. That can leave one cell's modulus a fifth too high. The moduli are Voigt's averages, an upper bound. Neighbours are counted within 1.32 times the cation's usual distance to its three nearest anions, and their means are over the cations. The mean bond length averages each kind of bond's median. The formation energy is from the elements' crystals and molecules, whose runs had their own cutoff and k-meshes, with no correction. The electrons' responses are plain r²SCAN's. The spectrum is of independent electrons on a finer mesh, with the empty bands raised by HSE06's shift. Tauc's line is fitted where α is 30,000 to 100,000 per cm, and no gap is given where it ends well below the cells' lowest transitions. The index is at 633 nm, from ε∞ in a finite field, with that spectrum's dispersion.", "check_against_measurements": {"summary": "Against measurements on dense films and bulk glasses of oxides and oxynitrides, this method's mean error, and its root-mean-square error in a change, were: density 1% low and 5% (45 cases); Young's modulus 18% low and 21% (29 cases); index 1% high and 3% (34 cases); dielectric constant κ 3% low and 37% (76 cases); Tauc gap 13% low and 23% (31 cases, and 1 with no value). Over amorphous materials of all sorts, they were 1% high and 2% for 50 bond lengths, and 1% high and 13% for 53 coordination numbers. No formation energy or thermal conductivity was compared.", "properties": {"density": {"bar": "met", "least_change_taken_as_resolved": "12%"}, "Young's modulus": {"bar": "missed, with an error in a change of 21% (23% among films), against a bar of 11% and 64% for predicting no change", "least_change_taken_as_resolved": "26%"}, "refractive index": {"bar": "missed, with an error in a change of 4.1% among films, against a bar of 3.5% and 19% for predicting no change", "least_change_taken_as_resolved": "7%"}, "dielectric constant κ": {"bar": "missed, with an error in a change of 37% (45% among films), against a bar of 15% and 90% for predicting no change", "least_change_taken_as_resolved": "57%"}, "Tauc gap": {"bar": "missed, with an error in a change of 23%, against a bar of 9% and 39% for predicting no change", "least_change_taken_as_resolved": "26%"}, "mean bond length": {"bar": "missed, with an error in a change of 2.7% among films, against a bar of 2% and 22% for predicting no change", "least_change_taken_as_resolved": "4%"}, "mean coordination number": {"bar": "missed, with an error in a change of 13% (15% among films), against a bar of 10% and 69% for predicting no change", "least_change_taken_as_resolved": "17%"}}}, "caution": "Some of these results are doubtful; see the notes after them.", "atoms_in_the_cell": {"B": 15, "N": 13, "O": 49, "Si": 23}, "density_g_per_cm3": 2.18, "youngs_modulus_gpa": 60.975, "mean_coordination": 3.605, "mean_bond_length_angstrom": 1.561, "formation_energy_ev_per_atom": -2.368, "static_dielectric_constant": 4.276, "refractive_index": 1.551, "tauc_gap_ev": 5.625, "bulk_modulus_gpa": 39.181, "shear_modulus_gpa": 24.574, "electronic_dielectric_constant": 2.371, "hse06_gap_between_levels_at_gamma_ev": 5.289, "failures": [], "structure_from_the_learned_potential": {"cubic_cell_side_angstrom": 11.037, "positions_angstrom": {"B": [[8.801, 6.806, 9.044], [1.195, 3.61, 7.256], [5.041, 1.689, 7.924], [0.568, 2.457, 1.861], [7.94, 3.71, 0.502], [2.935, 1.964, 9.39], [9.221, 9.932, 2.151], [1.54, 5.956, 7.289], [5.159, 9.815, 3.753], [7.503, 3.531, 3.643], [2.744, 9.387, 10.74], [8.014, 10.5, 5.368], [5.046, 3.307, 3.853], [10.261, 8.401, 7.468], [3.933, 5.596, 0.952]], "N": [[2.581, 8.214, 9.976], [4.221, 8.92, 7.284], [1.638, 1.218, 9.056], [10.316, 10.844, 10.429], [9.07, 7.705, 7.88], [6.15, 4.011, 3.279], [1.561, 10.2, 11.007], [1.718, 3.269, 2.066], [10.646, 9.532, 1.974], [3.308, 2.562, 10.576], [8.728, 0.191, 1.567], [5.217, 0.653, 6.93], [1.612, 6.394, 8.664]], "O": [[1.677, 5.211, 4.133], [4.436, 6.567, 8.589], [1.522, 2.431, 6.672], [8.12, 6.877, 5.394], [7.663, 9.41, 6.105], [6.494, 7.345, 7.298], [8.88, 2.734, 0.769], [6.114, 2.381, 8.394], [8.032, 9.646, 10.558], [6.475, 8.274, 1.015], [5.824, 8.6, 9.499], [11.007, 8.01, 10.647], [10.288, 8.865, 6.175], [1.966, 4.687, 6.967], [0.636, 10.287, 4.421], [0.879, 1.724, 0.61], [8.652, 3.09, 8.374], [7.076, 0.299, 4.834], [1.001, 7.775, 3.759], [0.305, 8.736, 8.224], [3.765, 1.949, 8.277], [0.091, 0.26, 6.894], [3.871, 9.786, 0.373], [5.968, 8.744, 3.761], [0.105, 3.736, 8.102], [7.163, 3.613, 10.441], [3.319, 5.702, 10.795], [4.664, 10.483, 4.921], [7.944, 7.117, 10.057], [3.74, 3.626, 3.738], [10.299, 5.972, 4.374], [5.291, 5.551, 1.061], [8.353, 9.026, 2.706], [2.597, 11.03, 6.648], [10.541, 2.149, 2.607], [4.868, 10.421, 2.598], [5.324, 2.197, 4.631], [9.384, 4.893, 6.588], [3.164, 5.567, 2.077], [3.141, 1.034, 1.808], [7.86, 1.1, 9.939], [8.291, 4.336, 4.376], [2.342, 9.637, 2.575], [7.787, 4.723, 1.387], [1.05, 6.716, 6.242], [9.386, 5.555, 9.1], [6.99, 6.611, 2.875], [7.967, 2.324, 3.203], [9.273, 10.916, 5.073]], "Si": [[5.651, 0.818, 5.329], [2.568, 2.258, 0.923], [7.847, 7.875, 6.639], [2.534, 4.435, 3.037], [6.953, 8.19, 2.558], [1.018, 7.852, 9.359], [6.453, 5.272, 2.142], [9.01, 1.794, 2.1], [8.678, 0.047, 10.835], [8.986, 5.538, 5.178], [0.027, 9.505, 0.291], [0.773, 6.444, 4.644], [1.497, 0.955, 7.343], [9.643, 4.324, 8.06], [7.441, 2.517, 9.272], [0.806, 0.565, 10.367], [5.212, 7.937, 8.111], [10.667, 10.357, 5.675], [0.879, 9.28, 3.175], [3.473, 10.501, 1.784], [3.132, 6.635, 9.506], [7.029, 8.392, 10.522], [4.076, 10.38, 6.696]]}}, "structure_relaxed_by_dft": {"cubic_cell_side_angstrom": 11.057, "positions_angstrom": {"B": [[8.82, 6.829, 9.054], [1.208, 3.627, 7.256], [5.057, 1.69, 7.944], [0.555, 2.441, 1.89], [7.955, 3.719, 0.514], [2.941, 1.983, 9.418], [9.239, 9.948, 2.16], [1.56, 5.969, 7.298], [5.171, 9.836, 3.769], [7.519, 3.538, 3.648], [2.755, 9.401, 10.757], [8.027, 10.512, 5.373], [5.055, 3.307, 3.853], [10.287, 8.418, 7.482], [3.929, 5.6, 0.955]], "N": [[2.597, 8.222, 10.002], [4.231, 8.943, 7.298], [1.631, 1.235, 9.068], [10.327, 10.864, 10.453], [9.094, 7.73, 7.892], [6.161, 4.017, 3.294], [1.561, 10.209, 10.987], [1.702, 3.259, 2.079], [10.671, 9.548, 1.968], [3.292, 2.585, 10.603], [8.74, 0.185, 1.572], [5.235, 0.658, 6.946], [1.63, 6.417, 8.669]], "O": [[1.676, 5.211, 4.142], [4.448, 6.585, 8.594], [1.529, 2.438, 6.68], [8.128, 6.892, 5.407], [7.681, 9.427, 6.119], [6.514, 7.379, 7.331], [8.896, 2.741, 0.787], [6.133, 2.38, 8.416], [8.043, 9.663, 10.572], [6.498, 8.29, 1.023], [5.82, 8.611, 9.532], [11.032, 8.022, 10.657], [10.319, 8.881, 6.184], [1.995, 4.698, 6.986], [0.631, 10.297, 4.413], [0.868, 1.713, 0.616], [8.674, 3.104, 8.396], [7.079, 0.29, 4.845], [1.023, 7.782, 3.761], [0.319, 8.753, 8.235], [3.777, 1.932, 8.307], [0.097, 0.265, 6.889], [3.874, 9.811, 0.381], [5.982, 8.767, 3.768], [0.106, 3.767, 8.086], [7.185, 3.621, 10.463], [3.341, 5.711, 10.805], [4.667, 10.507, 4.939], [7.959, 7.14, 10.068], [3.745, 3.62, 3.723], [10.318, 5.997, 4.394], [5.287, 5.56, 1.098], [8.376, 9.04, 2.724], [2.608, 0.0, 6.663], [10.548, 2.121, 2.629], [4.871, 10.451, 2.618], [5.335, 2.197, 4.638], [9.369, 4.897, 6.595], [3.133, 5.551, 2.062], [3.138, 1.033, 1.807], [7.875, 1.108, 9.961], [8.322, 4.352, 4.356], [2.343, 9.648, 2.564], [7.789, 4.733, 1.398], [1.06, 6.719, 6.247], [9.41, 5.577, 9.106], [7.007, 6.628, 2.886], [7.967, 2.322, 3.208], [9.288, 10.926, 5.074]], "Si": [[5.663, 0.826, 5.344], [2.546, 2.252, 0.924], [7.866, 7.894, 6.657], [2.525, 4.426, 3.044], [6.976, 8.207, 2.569], [1.033, 7.87, 9.372], [6.462, 5.285, 2.164], [9.016, 1.787, 2.112], [8.688, 0.046, 10.857], [8.996, 5.551, 5.181], [0.026, 9.519, 0.279], [0.779, 6.455, 4.65], [1.502, 0.962, 7.355], [9.659, 4.344, 8.066], [7.46, 2.527, 9.291], [0.801, 0.56, 10.375], [5.223, 7.961, 8.13], [10.689, 10.373, 5.675], [0.878, 9.285, 3.168], [3.481, 10.522, 1.796], [3.146, 6.643, 9.519], [7.039, 8.41, 10.544], [4.087, 10.407, 6.709]]}}, "notes_on_the_results": {"known_limit": "Over the 6 cells of amorphous Si₅₉B₄₁ oxynitride with 21% N, 11 of the 93 B atoms have only two neighbours. The learned potential's fast quench often leaves such atoms, so boron's coordination here, and the properties that depend on it, needn't be a real glass's."}, "run_times": ["melt and quench on the learned potential PET-MAD-S 1.6 (with VASP's single points, to correct its pressure), 6 runs (97 to 102 atoms): 5,402 to 10,629 s each on 4 vCPUs (AMD EPYC, Intel Xeon).", "r²SCAN+rVV10 relaxation in VASP, 6 runs (97 to 102 atoms): 286 to 490 s each on 16 vCPUs (AMD EPYC, Intel Xeon).", "r²SCAN response to a field in VASP, 4 runs (97 to 102 atoms): 964 to 1,511 s each on 16 vCPUs (AMD EPYC, Intel Xeon).", "r²SCAN+rVV10 force constants in VASP, 4 runs (97 to 102 atoms): 410 to 1,355 s each on 16 vCPUs (AMD EPYC).", "r²SCAN+rVV10 elastic constants in VASP, 6 runs (97 to 102 atoms): 599 to 1,334 s each on 16 vCPUs (AMD EPYC, Intel Xeon).", "HSE06 levels in VASP, 4 runs (97 to 102 atoms): 74 to 149 s each on 16 vCPUs (AMD EPYC, Intel Xeon).", "r²SCAN optical spectrum in VASP, 4 runs (97 to 102 atoms): 458 to 1,036 s each on 16 vCPUs (AMD EPYC, Intel Xeon).", "r²SCAN response to a field in VASP (again, by damped steps, as the Born charges had missed their sum rule), 2 runs (97 to 102 atoms): 1,920 to 2,300 s each on 16 vCPUs (AMD EPYC)."]}